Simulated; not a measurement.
{"formula": "HgS", "space_group": "P3_221", "property": "point defect", "of": {"defect": "In on Hg's site"}, "method": {"name": "HSE06 supercell at one k-point, with the atoms relaxed from where r²SCAN+rVV10 left them after a search in PBEsol, and corrected for its size, with r²SCAN+rVV10's changes of energy in a larger supercell of 144 atoms", "program": "VASP 6.6.1, with our DFT code for the band gap and the permittivities, and pydefect 0.10.1 for the correction", "known_error": "Twenty donors' levels were 0.13 eV from measured ones on average, but the eight deeper than 0.1 eV were 0.3 off and the worst 1.2; those tests had no larger supercell and no relaxation in the hybrid."}, "notes": ["Charges from +1 to −1 were calculated, in a supercell of 54 atoms whose images lie 12.0 Å apart. There, at one mean-value k-point, away from Γ, VASP relaxed nine defect structures with PBEsol, and then, with r²SCAN+rVV10, the best at each charge that the defect held. A relaxation stops, often at its first step in the second functional, once it is predicted to gain under 4 meV more in the first or 8 meV in the second, and that gain is counted. One that runs out of steps may have up to 50 meV left. The size correction (after Kumagai and Oba) uses a static permittivity of 15 to 21 by axis.", "Only the nearest neighbours are listed, so longer bonds may be left out.", "The remaining notes are on the crystal's structure and ground state.", "The gap in r²SCAN+rVV10 is typically 20 to 30% too narrow, by our tests."], "structure": {"cell": {"a": 4.161, "c": 9.534}, "sites": [["Hg", "3a", 0.2768, 0, "2/3"], ["S", "3b", 0.5076, 0, "1/6"]], "relaxed_in": "r²SCAN+rVV10", "starting_structure": "a measured one from the Crystallography Open Database"}, "values": {"host_band_gap_eV": 2.3, "stable_charges": [1, -1], "transition_levels": [{"charges": "+1/-1", "above_valence_band_eV": 2.1, "below_conduction_band_eV": 0.2}]}, "ground_state": {"method": "r²SCAN+rVV10", "program": "our DFT code", "energy_above_hull_meV_per_atom": 0, "magnetic_order": "none"}, "notes_on_the_results": {"notes": ["VASP then relaxed the perfect cell and two of the defect's structures in HSE06, on the same lattice but without dispersion forces. The perfect cell's atoms moved by up to 0.03 Å, which gained 0.07 eV, and the defect's structures were given the same moves beforehand. The valence-band top is the perfect cell's highest level, moved by r²SCAN's step from its k-point to the true top. The gap of 2.30 eV is HSE06's by our DFT code on r²SCAN's structure, plus the 0.09 eV by which relaxing widened it at the cell's k-point. These values leave out spin–orbit coupling, which narrows the ground state's gap by 0.02 eV.", "With r²SCAN+rVV10, VASP also relaxed the states that are stable or nearly so in a larger supercell, of 144 atoms whose images lie 15.7 Å apart, and corrected them likewise. That changed their energies by +0.07 eV at +1 and −0.12 eV at −1. HSE06 wasn't run in that cell, and its energies at those charges are given the same changes.", "As the Fermi level rises through the gap, the defect's charge goes from +1 to −1. (+1/−1) lies 2.10 eV above the valence-band top and 0.20 eV below the conduction-band bottom. It takes more than one electron at once (negative U), and there the charge 0 lies 0.17 eV higher by a hydrogen-like estimate.", "Counting from the valence-band top, the study from r²SCAN+rVV10's energies, in HSE06's gap of 2.21 eV on r²SCAN's structure, has (+1/−1) at 1.98 eV. Not all of that study's levels are settled.", "At a charge of +1, it has 4 S at 2.42 to 2.62 Å, where Hg had 2 S at 2.37 Å, and lies 0.3 Å off the site. At a charge of −1, it has 6 S at 2.77 to 3.16 Å, where Hg had 6 S at 2.37 to 3.29 Å.", "The defect's own relaxation in HSE06 gained 0.01 eV at +1 and 0.02 eV at −1."]}, "run_times": {"this_property": ["Our DFT code, r²SCAN single point, 2 runs (6 atoms): 6 s (72 k-points) and 11 s (300 k-points) on 4 vCPUs (AMD EPYC).", "Our DFT code, r²SCAN single point with band energies, 4 runs (6 atoms): from 6 s (72 k-points, bands at 12 k-points) to 11 s (72 k-points, bands at 69 k-points) on 4 vCPUs (AMD EPYC), summing to 30 s.", "Our DFT code, HSE06 single point with band energies (6 atoms, 72 k-points, bands at 2 k-points): 20 s on 16 vCPUs (AMD EPYC).", "Our DFT code, r²SCAN DFPT Γ-point phonons, permittivity and Born charges with their ground state (6 atoms, 144 k-points, further k-points of its own for the field's response): 19 s on 16 vCPUs (AMD EPYC).", "pydefect, finite-size charge corrections, 16 runs: 2 to 3 s each on 4 vCPUs, summing to 33 s.", "Its runs, timed or not, include those on the perfect crystal, and the semilocal search for the defect's structures."]}}